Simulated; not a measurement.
{"formula": "Ca4Pd4Si3", "space_group": "C2/c", "property": "phonon-limited electrical resistivity", "method": {"name": "Harmonic phonons and their coupling to the electrons by linear response in PBEsol, without spin–orbit coupling, and then the Boltzmann equation, whose result our own script scales to the converged plasma energy", "program": "dft", "known_error": "In our tests on 16 compounds, which were without spin–orbit coupling, it gave 0.45 to 1.6 times the measured resistivities, and typically 0.75 times."}, "notes": ["The mesh of phonons stands for a supercell 13 Å wide. The electrons' smearing of 0.4 eV, with which the phonons were calculated, can hide a weak charge-density wave. For the sums over the Fermi surface, the phonons and their coupling were interpolated onto a much denser mesh.", "The resistivity that is given without an axis is the inverse of the conductivity's mean over directions, the mean free path is a mean too, and the plasma energy a root mean square.", "In our tests on 19 superconductors, which were without spin–orbit coupling, λ in PBEsol missed the value inferred from experiment by a factor of 1.4 on average.", "It's in PBEsol since the DFT code's linear response in r²SCAN, as we've set it up, could have outlasted the time that we give a run."], "caution": "Some of these results are doubtful; see the notes after them.", "values": {"resistivity_300K_microohm_cm": 57, "principal_resistivity_300K_microohm_cm": [38, 72, 80], "directions_of_principal_resistivity": ["at 33° to a", "at 52° to c", "along b"], "resistivity_rise_300K_percent_per_K": 0.37, "resistivity_77K_microohm_cm": 9.1, "resistivity_of_8nm_wire_along_best_of_three_axes_300K_microohm_cm": 75, "current_weighted_mean_free_path_300K_nm": 5.6, "drude_lifetime_300K_fs": 13, "electronic_thermal_conductivity_by_wiedemann_franz_300K_W_per_m_K": 13, "plasma_energy_eV": 2.6, "principal_plasma_energy_eV": [2.2, 2.4, 3.2], "directions_of_principal_plasma_energy": ["along b", "at 53° to c", "at 33° to a"], "root_mean_square_fermi_speed_1e6_m_per_s": 0.35, "states_of_both_spins_at_fermi_level_per_eV_per_atom": 0.41, "electron_phonon_coupling_lambda": 0.37, "transport_electron_phonon_coupling": 0.36, "phonon_energy_below_which_half_of_the_transport_coupling_lies_meV": 14, "phonon_energy_below_which_half_of_the_resistivity_at_77K_lies_meV": 12}, "structure": {"cell": {"a": 20.845, "b": 5.68, "c": 7.825, "beta": 109.33}, "sites": [["Ca", "8f", 0.0676, 0.1336, 0.1736], ["Ca", "8f", 0.1695, 0.3754, 0.9068], ["Pd", "8f", 0.0616, 0.364, 0.5245], ["Pd", "8f", 0.2217, 0.1366, 0.3206], ["Si", "4e", 0, 0.6163, 0.25], ["Si", "8f", 0.1721, 0.1324, 0.5669]], "relaxed_in": "r²SCAN", "starting_structure": "a calculated one from the Materials Project"}, "ground_state": {"method": "r²SCAN", "program": "dft", "energy_above_hull_meV_per_atom": 0, "magnetic_order": "none"}, "notes_on_the_results": {"notes": ["The values aren't for the structure given, but for the one to which it relaxes again in PBEsol, where its volume is 2.5% smaller.", "In μΩ cm, the resistivity is 1207 times the transport coupling, λ_tr, over the square of the plasma energy in eV, times 0.95 for how fully 300 K excites the phonons, and times 0.94 for the rest: the current favours the states that scatter least, and the bands change within kT of the Fermi level. The rise with temperature and the value at 77 K are by Ziman's formula, which at 77 K lay 10 to 80% above the full Boltzmann equation in our tests.", "The wire is a square one along a, the best of three directions at right angles, whose walls scatter every electron diffusely. Wires in other directions may differ: in our two tests on cubic metals, they gave up to 7% more in NiAl, and about twice as much in ReO₃.", "The mean free path isn't scaled to the converged plasma energy, and its convergence with the mesh for the Fermi surface wasn't checked. With an eighth of the points on the mesh for the Fermi surface, the resistivity comes out within 1%, and the wire's differs by 1%. The full mesh's density of states is within 3% of the converged one. The phonons' own mesh wasn't refined. At q = (0.5, 0.5, 0), q = (0.5, 0.5, −0.5), q = (1, 0, 0) and q = (1, 0, −0.5) in the reciprocal axes of the cell that is given, where a distortion would double the primitive cell, the phonons are merely interpolated, so an instability there could be missed."]}, "run_times": {"this_property": ["PBEsol single point (22 atoms, 24 k-points): 11 s on 4 vCPUs (AMD EPYC).", "PBEsol single point (22 atoms, 243 k-points): 18 s on 16 vCPUs (AMD EPYC).", "PBEsol relaxation (22 atoms, 96 k-points, 5 steps): 18 s on 16 vCPUs (AMD EPYC).", "PBEsol DFPT electron–phonon coupling with its ground state, Boltzmann resistivity and Eliashberg equations (22 atoms, 48 k-points, 6-point q-mesh, 1,296-point fine k- and q-mesh): 52 min on 60 vCPUs (Intel Xeon).", "Together these used 52 vCPU-hours."]}}